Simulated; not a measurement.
{"formula": "Co3Ni2Ir2", "space_group": "C2/m", "property": "relaxed structure and formation energy", "method": {"name": "r²SCAN", "program": "dft", "known_error": "On magnetic metals in our tests, it missed measured formation enthalpies by 0.08 eV per atom and volumes by 2% on average. Its competing phases and elements may have used any of our builds. Put on one zero, their energies agreed within 0.13 meV per atom in nine of ten, but about one magnetic run in fifty ended in another state."}, "notes": ["A learned potential took the relaxation's first steps, and DFT finished it. No distortion of lower symmetry was looked for, except any that an order of spins or orbitals brings, so the crystal may be unstable against one.", "The values with spin–orbit coupling rest on a further run, with no atom moved and the spins started along c. All the others leave it out.", "The hull is built from a list of measured and predicted phases of these elements, in the same method. Most of those were relaxed by a learned potential and then loosely by DFT, which in a few left the potential's cell as it was.", "In our tests the cohesive energies of 22 transition metals missed by 0.4 eV per atom on average, and a compound carries its elements' errors in proportion.", "The states at the Fermi level are averaged over about 0.1 eV.", "A label such as Co1 counts that element's sites, in the structure's order.", "The formation energy is relative to ferromagnetic fcc Co (lower in r²SCAN than its usual form), ferromagnetic fcc Ni and fcc Ir.", "Our list of phases has no other structure of this formula, so none was compared.", "r²SCAN puts the magnetic metals Cr, Fe and Co too low in energy beside many of their compounds, so one that has been made can seem unstable, most of all where that element is among its competing phases. In our tests, the formation energies of CoSb, Co₂P, Zr₂Co, HfCo₂, FeGe, FeSi and Cr₃Si lay about 0.1 to 0.2 eV per atom above measured ones, but those of Pt's alloys with Cr or Fe (CrPt₃, FePt, FePt₃ and Fe₃Pt) lay about as far below.", "r²SCAN can give a metal moments that are too large, or that the real one lacks, and can choose the wrong order."], "structure": {"cell": {"a": 10.922, "b": 2.614, "c": 6.254, "beta": 110.6}, "sites": [["Co", "2a", 0, 0, 0], ["Co", "4i", 0.2889, 0, 0.871], ["Ni", "4i", 0.4229, 0, 0.2771], ["Ir", "4i", 0.1397, 0, 0.4208]], "relaxed_in": "r²SCAN", "before_relaxation": {"source": "a calculated one from the Alexandria database", "space_group": "C2/m", "cell": {"a": 11.071, "b": 2.623, "c": 6.28, "beta": 110.89}, "sites": [["Co", "2a", 0, 0, 0], ["Co", "4i", 0.2897, 0, 0.8703], ["Ni", "4i", 0.4239, 0, 0.2756], ["Ir", "4i", 0.1401, 0, 0.4236]]}}, "values": {"formation_energy_eV_per_atom": 0.044, "energy_above_hull_meV_per_atom": 62, "cohesive_energy_eV_per_atom": 5.35, "band_gap_eV": 0.0, "states_at_fermi_level_per_eV_per_atom": 0.91, "unenhanced_sommerfeld_coefficient_mJ_per_K2_per_mol_of_atoms": 2.15, "density_g_per_cm3": 13.48, "volume_Å3_per_atom": 11.94, "magnetic_order": "ferromagnetic", "kind_of_order_is_decided_in_this_method": true, "net_moment_μB_per_formula_unit": 8.41, "formation_energy_with_spin_orbit_eV_per_atom": 0.039, "band_gap_with_spin_orbit_eV": 0.0, "states_at_fermi_level_with_spin_orbit_per_eV_per_atom": 0.93, "dimensions_of_bonding": 3, "is_polar": false, "nearest_neighbours_Å": {"Co–Ni": 2.44, "Co–Co": 2.45, "Co–Ir": 2.54}, "neighbours": {"Co1": "6 Co (4 at 2.52 and 2 at 2.61 Å), 2 Ir at 2.54 Å and 4 Ni at 2.54 Å [cuboctahedron]", "Co2": "3 Ni (1 at 2.44 and 2 at 2.53 Å), 6 Co (2 at 2.45, 2 at 2.52 and 2 at 2.61 Å) and 3 Ir (2 at 2.58 and 1 at 2.71 Å) [cuboctahedron]", "Ni": "5 Co (1 at 2.44, 2 at 2.53 and 2 at 2.54 Å), 4 Ir (2 at 2.57 and 2 at 2.58 Å) and 3 Ni (2 at 2.61 and 1 at 2.70 Å) [cuboctahedron]", "Ir": "4 Co (1 at 2.54, 2 at 2.58 and 1 at 2.71 Å), 4 Ni (2 at 2.57 and 2 at 2.58 Å) and 4 Ir at 2.61 Å [cuboctahedron]"}, "lowest_mixture_of_other_formulas": [{"formula": "Co3Ni", "space_group": "P6_3/mmc", "share_of_atoms": 0.571, "formation_energy_eV_per_atom": -0.021, "structure_is_from": "the Materials Project"}, {"formula": "NiIr", "space_group": "I4_1/amd", "share_of_atoms": 0.286, "formation_energy_eV_per_atom": -0.021, "structure_is_from": "Alexandria"}, {"formula": "Ir", "share_of_atoms": 0.143}], "energy_above_that_mixture_meV_per_atom": 62}, "run_times": {"relaxation_and_ground_state": ["The learned potential PET-OMat, first guess at the structure, which DFT may not use (7 atoms): 7 s on 4 vCPUs (AMD EPYC).", "r²SCAN single point, 10 runs (7 atoms): from 16 s (108 k-points, spin-polarised) to 93 s (432 k-points, spin-polarised, light settings) on 4 vCPUs (Intel Xeon), summing to 5.9 min.", "r²SCAN single point, 25 runs (spin-polarised): from 13 s (14 atoms, 216 k-points, light settings) to 80 s (28 atoms, 160 k-points, light settings) on 16 vCPUs, summing to 13 min.", "r²SCAN relaxation, 5 runs (spin-polarised): from 32 s (7 atoms, 450 k-points, 6 steps) to 2.4 min (28 atoms, 150 k-points, 6 steps) on 16 vCPUs (Intel Xeon), summing to 6.0 min.", "r²SCAN single point with band energies, 2 runs (7 atoms, 1,152 k-points, bands at 367 k-points, spin-polarised): 50 to 65 s each on 16 vCPUs (Intel Xeon).", "r²SCAN single point with density of states (7 atoms, 225 k-points, 1,800-point k-mesh for the density of states, spin-polarised): 21 s on 16 vCPUs (Intel Xeon).", "r²SCAN+SOC single point with density of states (7 atoms, 225 k-points, 1,800-point k-mesh for the density of states): 34 s on 16 vCPUs (AMD EPYC).", "Together these used 6.1 vCPU-hours."]}}